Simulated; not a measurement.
{"formula": "La2YIn", "space_group": "P4/mmm", "property": "relaxed structure and formation energy", "method": {"name": "r²SCAN", "program": "dft", "known_error": "On alloys and other crystals with few anions or none in our tests, it missed measured formation enthalpies by 0.05 eV per atom and volumes by 1.5% on average. Its competing phases and elements may have used any of our builds. Put on one zero, their energies agreed within 0.13 meV per atom in nine of ten, but about one magnetic run in fifty ended in another state."}, "notes": ["A learned potential took the relaxation's first steps, and DFT finished it. No distortion of lower symmetry was looked for, except any that an order of spins or orbitals brings, so the crystal may be unstable against one.", "The hull is built from a list of measured and predicted phases of these elements, in the same method. Most of those were relaxed by a learned potential and then loosely by DFT, which in a few left the potential's cell as it was.", "In our tests the cohesive energies of 22 transition metals missed by 0.4 eV per atom on average, and a compound carries its elements' errors in proportion.", "The states at the Fermi level are averaged over about 0.1 eV.", "The formation energy is relative to double hcp La, hcp Y (ferromagnetic in r²SCAN, unlike the real metal; the moments lower that metal by about 40 meV per Y atom) and tetragonal In.", "Our list of phases has no other structure of this formula, so none was compared."], "structure": {"cell": {"a": 4.894, "c": 5.224}, "sites": [["La", "2e", 0, 0.5, 0.5], ["Y", "1a", 0, 0, 0], ["In", "1c", 0.5, 0.5, 0]], "relaxed_in": "r²SCAN", "before_relaxation": {"source": "a calculated one from the Alexandria database", "space_group": "P4/mmm", "cell": {"a": 4.914, "c": 5.174}, "sites": [["La", "2e", 0, 0.5, 0.5], ["Y", "1a", 0, 0, 0], ["In", "1c", 0.5, 0.5, 0]]}}, "values": {"formation_energy_eV_per_atom": -0.359, "energy_above_hull_meV_per_atom": 26, "cohesive_energy_eV_per_atom": 3.95, "band_gap_eV": 0.0, "states_at_fermi_level_per_eV_per_atom": 0.98, "unenhanced_sommerfeld_coefficient_mJ_per_K2_per_mol_of_atoms": 2.32, "density_g_per_cm3": 6.39, "volume_Å3_per_atom": 31.28, "magnetic_order": "none", "dimensions_of_bonding": 3, "is_polar": false, "nearest_neighbours_Å": {"La–La": 3.46, "Y–In": 3.46}, "neighbours": {"La": "4 La at 3.46 Å, 4 Y at 3.58 Å and 4 In at 3.58 Å [cuboctahedron]", "Y": "4 In at 3.46 Å and 8 La at 3.58 Å [cuboctahedron]", "In": "4 Y at 3.46 Å and 8 La at 3.58 Å [cuboctahedron]"}, "lowest_mixture_of_other_formulas": [{"formula": "La3In", "space_group": "P6_3/mmc", "share_of_atoms": 0.667, "formation_energy_eV_per_atom": -0.392, "structure_is_by_analogy": true}, {"formula": "Y2In", "space_group": "P6_3/mmc", "share_of_atoms": 0.25, "formation_energy_eV_per_atom": -0.495, "structure_is_from": "the Materials Project"}, {"formula": "Y", "share_of_atoms": 0.083}], "energy_above_that_mixture_meV_per_atom": 26}, "notes_on_the_results": {"notes": ["The La₃In in the mixture lies 6 meV per atom below a measured form, which is in space group Pm-3m (COD 1538828).", "The relaxed crystal is itself among the listed phases, one from Alexandria.", "No lower state came from starting with parallel or opposed spins."]}, "run_times": {"relaxation_and_ground_state": ["The learned potential PET-MAD, first guess at the structure, which DFT may not use (4 atoms): 18 s on 4 vCPUs (AMD EPYC).", "r²SCAN single point, 15 runs: from 6 s (4 atoms, 250 k-points, light settings) to 22 s (8 atoms, 128 k-points, spin-polarised, light settings) on 4 vCPUs (AMD EPYC), summing to 3.1 min.", "r²SCAN relaxation (4 atoms, 288 k-points, 5 steps): 14 s on 4 vCPUs (AMD EPYC).", "r²SCAN relaxation (4 atoms, 1,694 k-points, 4 steps): 10 s on 16 vCPUs (AMD EPYC).", "r²SCAN single point with band energies (4 atoms, 320 k-points, bands at 165 k-points): 12 s on 4 vCPUs (AMD EPYC).", "Together these used 18 vCPU-minutes."]}}